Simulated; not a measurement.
{"series": "Cr adatoms on TiN(111), with different endings", "what_changes": "the surface's ending", "about": "These values are gathered from the members' own records, and the series may have further members that aren't given here. A pair of members is compared in the methods that have both. The methods disagree on it if two put it in opposite orders, each by more than any stated margin, and it's otherwise too close to tell if one is within that margin. Signs are counted likewise. A percentage is null where the mean size is within the margin. Agreement between methods doesn't show that they're right.", "quantities": [{"quantity": "adsorption energy, in eV", "methods_and_checks": ["Plane-wave PAW in the DFT code. Sites and paths were searched on a learned potential that was corrected to each member's first method, and were converged in every semilocal one, while any hybrid's values are single points. An adsorption energy is from the clean slab and the free atom, and is negative where the atom binds. Against 26 measured adsorption energies of metal atoms, nearly all on metals, r²SCAN+rVV10's median error is 26% (0.53 eV; always guessing the measured median gives 15%), and it binds too strongly in 21. That misses our mark of 10%."], "members": [{"member": "TiN(111), with a full layer of F in the places of the next N", "note": "Its own record lists a doubt, and the adatom is only metastable on the surface. A rearranged structure has an adsorption energy of -0.42 eV in r²SCAN+rVV10.", "r²SCAN+rVV10": -0.254, "rev-vdW-DF2": -0.359, "RPBE": -0.06}, {"member": "TiN(111), with a full layer of NH in the places of the next N", "note": "Its own record lists a doubt. Its lowest site has opened a bond of the surface's caps.", "r²SCAN+rVV10": -2.442, "rev-vdW-DF2": -3.074, "RPBE": -2.293}, {"member": "TiN(111), with a full layer of O in the places of the next N", "r²SCAN+rVV10": -2.281, "rev-vdW-DF2": -2.546, "RPBE": -1.821}, {"member": "bare TiN(111), ending in Ti", "note": "Its own record lists a doubt.", "rev-vdW-DF2": -3.215, "r²SCAN+rVV10": -3.073, "RPBE": -2.762}], "agreement": {"margin": 0.02, "all methods": {"on_each_member's_sign": {"agree": 4, "disagree": 0}, "on_each_pair's_order": {"agree": 6, "disagree": 0}}, "rev-vdW-DF2 against r²SCAN+rVV10": {"on_each_member's_sign": {"agree": 4, "disagree": 0}, "on_each_pair's_order": {"agree": 6, "disagree": 0}, "mean_difference": -0.286, "mean_absolute_difference_as_percent_of_the_mean_size": 14.2, "mean_absolute_difference_in_changes_between_members_as_percent_of_their_mean_size": 19.8}, "RPBE against r²SCAN+rVV10": {"on_each_member's_sign": {"agree": 4, "disagree": 0}, "on_each_pair's_order": {"agree": 6, "disagree": 0}, "mean_difference": 0.279, "mean_absolute_difference_as_percent_of_the_mean_size": 13.8, "mean_absolute_difference_in_changes_between_members_as_percent_of_their_mean_size": 12.2}}}, {"quantity": "barrier for hopping, in the easiest direction, in eV", "methods_and_checks": ["Plane-wave PAW in the DFT code. Sites and paths were searched on a learned potential that was corrected to each member's first method, and were converged in every semilocal one, while any hybrid's values are single points. A barrier for hopping is the highest saddle on the lowest route that was found from the adatom's lowest site to a copy of it, less that site's energy. On flat faces, mostly of metals, r²SCAN+rVV10's barriers have a median error of 26% against 87 measurements, which misses our mark of 20%. Only 9 of them weren't on metals."], "members": [{"member": "TiN(111), with a full layer of O in the places of the next N", "r²SCAN+rVV10": 0.171, "rev-vdW-DF2": 0.258, "RPBE": 0.142}, {"member": "bare TiN(111), ending in Ti", "note": "Its own record lists a doubt.", "rev-vdW-DF2": 0.119, "r²SCAN+rVV10": 0.102, "RPBE": 0.101}], "agreement": {"margin": 0.02, "all methods": {"on_each_member's_sign": {"agree": 2, "disagree": 0}, "on_each_pair's_order": {"agree": 1, "disagree": 0}}, "rev-vdW-DF2 against r²SCAN+rVV10": {"on_each_member's_sign": {"agree": 2, "disagree": 0}, "on_each_pair's_order": {"agree": 1, "disagree": 0}, "mean_difference": 0.052, "mean_absolute_difference_as_percent_of_the_mean_size": 38.1, "mean_absolute_difference_in_changes_between_members_as_percent_of_their_mean_size": 101.4}, "RPBE against r²SCAN+rVV10": {"on_each_member's_sign": {"agree": 2, "disagree": 0}, "on_each_pair's_order": {"agree": 1, "disagree": 0}, "mean_difference": -0.015, "mean_absolute_difference_as_percent_of_the_mean_size": 11.0, "mean_absolute_difference_in_changes_between_members_as_percent_of_their_mean_size": 40.6}}}]}